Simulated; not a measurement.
{"formula": "ErPdTl", "space_group": "P-62m", "property": "surface energy and work function", "of": {"face": "(1 1 -2 0)", "terminations": ["2 Pd (out of 3 Pd), with Er at 0.79 Å beneath it as cut", "Pd (out of 3 Pd), with 2 Tl at 1.06 Å beneath it as cut"]}, "method": {"name": "r²SCAN on a slab", "program": "our DFT code", "known_error": "In our r²SCAN tests, work functions were 0.2 eV too low on average and up to 0.7 (37 faces of 16 crystals), and five elements' mean surface energies within 21% of measurement; compounds' are untested."}, "notes": ["The surface stress is rough: in our test on one face of a metal, it went from 0.8 to 1.9 N/m with the mesh and the thickness.", "The cut shares one plane's atoms unevenly between the two sides, and a face that ends in a whole plane can have very different values.", "The slab's two sides differ, so its energy and stress are their means, and any pair of numbers is in the order of the terminations.", "The slab is bare and stoichiometric. A learned potential (PET-OMat) chose its cut and starting positions, from which r²SCAN relaxed it, with its middle held. A reconstruction may have been missed, and no other thickness was tried.", "The values leave out spin–orbit coupling.", "The remaining notes are on the crystal's structure and ground state.", "Er is calculated as trivalent, with its 4f electrons held in the core, so their moment and levels are left out. Its PAW file is pslibrary's, regenerated with an added f projector that was set by agreement with VASP.", "The ground state's values with spin–orbit coupling are our DFT code's without it, plus the changes that VASP finds in r²SCAN, since our DFT code can't add it with our PAW files that hold 4f electrons in the core."], "caution": "The crystal's structure or ground state is in some doubt; see the notes after the results.", "structure": {"cell": {"a": 7.827, "c": 3.647}, "sites": [["Er", "3f", 0.3995, 0, 0], ["Pd", "1a", 0, 0, 0], ["Pd", "2d", "1/3", "2/3", 0.5], ["Tl", "3g", 0.7278, 0, 0.5]], "relaxed_in": "r²SCAN", "starting_structure": "a measured one from the Crystallography Open Database", "slab": {"atoms": 27, "thickness_A": 11.7, "surface_cell": {"a": 3.65, "b": 13.56, "gamma": 90.0}}}, "values": {"mean_surface_energy_J_per_m2": 1.21, "work_function_eV": [4.03, 4.32], "mean_tensile_surface_stress_averaged_over_directions_N_per_m": 0.9, "outer_atoms_move_out_from_slab_middle_A": [{"Pd": -0.21}, {"Pd": -0.39}]}, "ground_state": {"method": "r²SCAN", "program": "our DFT code", "energy_above_hull_meV_per_atom": 0, "magnetic_order_without_4f_moments": "none"}, "notes_on_the_results": {"notes": ["The cut breaks 12.1 Er–Pd (3.01 to 3.13 Å), 12.1 Er–Tl (3.15 to 3.31 Å) and 12.1 Pd–Tl (2.80 to 2.88 Å) bonds per nm², for the two new faces together.", "Another cut of this face gives 1.24 J/m², as the mean of its two sides.", "The remaining notes are on the crystal's structure and ground state.", "Learned potentials relaxed some other structures of this formula and put them higher, and DFT didn't calculate them, so one may still be lower."]}, "run_times": {"this_property": ["The learned potential PET-OMat, first guess at the structure, which DFT may not use (9 atoms): 8 s on 4 vCPUs (AMD EPYC).", "The learned potential PET-OMat, screening and relaxations of candidate slabs, 3 runs (at most 112 atoms): from 65 s (1 face) to 3.9 min (10 faces) on 16 vCPUs, summing to 6.1 min.", "Our DFT code, r²SCAN relaxation in a fixed cell, 5 runs (cell with vacuum): from 31 s (27 atoms, 30 k-points, 4 steps) to 6.2 min (72 atoms, 15 k-points, 5 steps) on 16 vCPUs, summing to 14 min.", "Our DFT code, r²SCAN relaxation in a fixed cell (36 atoms, 30 k-points, cell with vacuum, 5 steps): 5.6 min on 4 vCPUs (Intel Xeon 6975P-C).", "Our DFT code, r²SCAN single point, 5 runs: from 97 s (9 atoms, 1,020 k-points) to 8.8 min (36 atoms, 60 k-points, cell with vacuum) on 4 vCPUs, summing to 18 min.", "Our DFT code, r²SCAN single point, 6 runs: from 35 s (18 atoms, 105 k-points, cell with vacuum) to 5.5 min (72 atoms, 28 k-points, cell with vacuum) on 16 vCPUs, summing to 11 min.", "Together these used 9.8 vCPU-hours.", "These runs were for 6 cuts of its faces together."]}}